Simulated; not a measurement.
{"formula": "Ca2CoF6", "space_group": "P2_1/c", "property": "dielectric response", "method": {"name": "r²SCAN+U (U = 2.3 eV on Co) finite displacements for the vibrations and the Born charges, by forces and Berry phases, and HSE06 perturbation theory for the electronic permittivity, at 0 K, in its magnetic order", "program": "dft", "known_error": "In our tests of this method on magnetic insulators in which HSE06 gave a value, most of them with a U, the electronic permittivity was typically 5% from the measured one (12 crystals, whose mean errors reached 10%), and the static one typically 7% (15, many measured at room temperature, whose mean errors reached 21%)."}, "notes": ["Perturbation theory here doesn't take r²SCAN with spin, so the electronic permittivity is HSE06's, on the same structure.", "The indices and the reflectance, at normal incidence, hold well below the gap and above the vibrations, and the polarisability is by Clausius and Mossotti's relation. A single permittivity is a mean over directions, and the single index and the reflectance follow from the mean electronic permittivity. The principal indices are listed lowest first, and the birefringence is their spread.", "Tensors have x along a and y in the plane of a and b, and a Born tensor is that of the atom at its site's listed position, with a row for each direction of the field. An element's sites are numbered in the structure's order.", "The listed frequencies are harmonic, at Γ and transverse, with each degenerate set given once. Stability away from Γ wasn't calculated.", "The remaining notes are on the crystal's structure and ground state.", "In our tests on five chlorides and bromides, the gap in r²SCAN with a U was up to 1.5 eV too narrow. We have tested no fluoride, whose gap may be several eV too narrow.", "r²SCAN+U can choose the wrong magnetic order, or give one to a crystal that really has none."], "caution": "The crystal's structure or ground state is in some doubt; see the notes after the results.", "values": {"static_permittivity": 6.54, "electronic_permittivity": 2.12, "ionic_permittivity": 4.42, "refractive_index": 1.46, "principal_refractive_indices": [1.443, 1.458, 1.465], "birefringence": 0.023, "reflectance_below_the_gap": 0.034, "electronic_polarisability_Å3_per_formula_unit": 8.02, "static_permittivity_tensor": [[6.36, 0, -0.7], [0, 6.01, 0], [-0.7, 0, 7.24]], "electronic_permittivity_tensor": [[2.14, 0, 0.02], [0, 2.13, 0], [0.02, 0, 2.09]], "born_charges_e": [{"site": "Ca", "mean": 2.36, "tensor": [[2.41, -0.03, 0.06], [-0.01, 2.45, -0.07], [0.02, -0.15, 2.22]]}, {"site": "Co", "mean": 2.0, "tensor": [[2.05, -0.1, 0], [-0.14, 1.89, -0.03], [0.08, -0.13, 2.04]]}, {"site": "F1", "mean": -1.11, "tensor": [[-1.16, -0.24, 0.18], [-0.25, -1.07, -0.21], [0.16, -0.19, -1.1]]}, {"site": "F2", "mean": -1.13, "tensor": [[-1.06, 0, -0.2], [0.02, -1.34, 0.31], [-0.19, 0.31, -1.01]]}, {"site": "F3", "mean": -1.11, "tensor": [[-1.22, 0.02, -0.04], [-0.01, -0.98, -0.1], [-0.03, -0.06, -1.13]]}], "infrared_active_frequencies_cm-1": [96, 103, 123, 130, 172, 173, 191, 196, 202, 206, 221, 237, 243, 251, 267, 281, 287, 323, 324, 356, 358, 362, 388, 398, 410, 438, 456], "permittivity_that_each_adds": [0.11, 0.32, 0.1, 0.0, 0.01, 0.77, 0.12, 0.01, 0.16, 0.38, 0.05, 0.12, 0.01, 0.16, 0.35, 0.54, 0.04, 0.0, 0.19, 0.42, 0.15, 0.15, 0.05, 0.11, 0.01, 0.09, 0.0], "other_optical_frequencies_cm-1": [97, 105, 128, 143, 163, 181, 203, 213, 224, 227, 230, 245, 270, 285, 295, 296, 311, 326, 347, 349, 362, 392, 438, 462], "highest_polar_longitudinal_frequency_cm-1": 513}, "structure": {"cell": {"a": 5.475, "b": 5.779, "c": 8.929, "beta": 118.87}, "sites": [["Ca", "4e", 0.3101, 0.0899, 0.7668], ["Co", "2a", 0, 0, 0], ["F", "4e", 0.0595, 0.085, 0.231], ["F", "4e", 0.2628, 0.7192, 0.0972], ["F", "4e", 0.3577, 0.1741, 0.056]], "relaxed_in": "r²SCAN+U (U = 2.3 eV on Co)", "starting_structure": "a calculated one from the Alexandria database"}, "ground_state": {"method": "r²SCAN+U", "program": "dft", "energy_above_hull_meV_per_atom": 81, "magnetic_order": "ferromagnetic", "kind_of_order_is_decided_in_this_method": false}, "notes_on_the_results": {"notes": ["Of the 4.42 that the ions add to the mean permittivity, 0.77 comes from the vibration at 173 cm⁻¹ (kinetic energy 46% Ca, 40% F and 14% Co), 0.54 from that at 281 cm⁻¹ (64% F and 33% Ca) and 0.42 from that at 356 cm⁻¹ (72% F and 23% Ca). The lowest vibration that adds 0.1 or more is at 96 cm⁻¹ (45% F, 30% Co and 25% Ca), and adds 0.11. The polar vibrations' mean frequency, weighted by what each adds and taken over inverse squares, is 194 cm⁻¹.", "The lowest optical vibration's kinetic energy is 45% F, 30% Co and 25% Ca, and the highest one's 89% F and 11% Ca.", "The structure's symmetry forbids piezoelectricity.", "For comparison, the crystal was relaxed again and calculated wholly in PBEsol, with a U of 3.32 eV on Co. Its volume there is 0.1% larger. Its gap on the k-mesh is then 3.32 eV. That gives a mean electronic permittivity of 2.32 and a static one of 7.49, with the lowest vibration at 89 cm⁻¹. That relaxation, and any run in PBEsol with phonons or Berry phases, count in this record's times, but not in its values.", "The remaining notes are on the crystal's structure and ground state.", "The magnetic order is undecided, since the lowest states are too close to rank with confidence."]}, "run_times": {"this_property": ["r²SCAN+U finite-difference Γ-point phonons with their ground state (18 atoms, 36 k-points, spin-polarised): 4.5 min on 16 vCPUs (Intel Xeon).", "r²SCAN+U single point with Berry-phase polarisation (18 atoms, 60 k-points, spin-polarised): 44 s on 4 vCPUs (Intel Xeon).", "r²SCAN+U single point with Berry-phase polarisation, 27 runs (18 atoms, 60 k-points, spin-polarised): 25 to 46 s each on 16 vCPUs (Intel Xeon), summing to 14 min.", "HSE06 single point (18 atoms, 12 k-points, spin-polarised): 2.1 min on 16 vCPUs (Intel Xeon).", "HSE06 DFPT permittivity and Born charges with their ground state (18 atoms, 12 k-points, further k-points of its own for the field's response, spin-polarised): 5.9 min on 16 vCPUs (Intel Xeon).", "PBEsol+U single point, 4 runs (18 atoms, spin-polarised): from 13 s (24 k-points, light settings) to 23 s (36 k-points) on 4 vCPUs (Intel Xeon), summing to 72 s.", "PBEsol+U single point (18 atoms, 168 k-points, spin-polarised): 27 s on 16 vCPUs (Intel Xeon).", "PBEsol+U search for the lowest filling of the orbitals, 2 runs (18 atoms, 12 k-points, spin-polarised, light settings): 19 s to 1.9 min each on 4 vCPUs (Intel Xeon).", "PBEsol+U relaxation (18 atoms, 36 k-points, spin-polarised, 6 steps): 17 s on 16 vCPUs (Intel Xeon).", "PBEsol+U single point with band energies, 2 runs (18 atoms, 168 k-points, spin-polarised): 26 s (bands at 17 k-points) and 35 s (bands at 92 k-points) on 16 vCPUs (Intel Xeon).", "PBEsol+U DFPT Γ-point phonons, permittivity and Born charges with their ground state (18 atoms, 36 k-points, spin-polarised): 9.3 min on 16 vCPUs (Intel Xeon).", "Together these used 10 vCPU-hours."]}}